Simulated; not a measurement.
{"formula": "Gd5Si4", "space_group": "Pnma", "property": "plasma frequency and Fermi velocity", "method": {"name": "r²SCAN", "program": "The DFT code and BoltzTraP2 26.3.1", "known_error": "In our tests on 28 metals, its plasma frequencies missed the measured ones by 13% in the median and were mostly too high, most of all in the magnets Fe and FeSn, at 1.7 and 2.6 times the measured."}, "notes": ["BoltzTraP2 interpolated the bands from 2184 irreducible k-points. The sums over the Fermi surface are at 300 K, without spin–orbit coupling. The plasma frequency is Drude's, unscreened. All electrons are taken to have one mean free path λ, which isn't calculated. Correlations that make electrons heavier are left out.", "These are the figures of the magnetic order that is given, and can change much with that order.", "The remaining notes are on the crystal's structure and ground state.", "r²SCAN can choose the wrong magnetic order in a metal."], "structure": {"cell": {"a": 7.553, "b": 14.767, "c": 7.749}, "sites": [["Gd", "4c", 0.1386, 0.25, 0.008], ["Gd", "8d", 0.0339, 0.5983, 0.6837], ["Gd", "8d", 0.186, 0.6223, 0.1798], ["Si", "4c", 0.0189, 0.25, 0.5961], ["Si", "4c", 0.2518, 0.25, 0.3763], ["Si", "8d", 0.1382, 0.041, 0.9748]], "relaxed_in": "r²SCAN", "starting_structure": "a measured one from the Crystallography Open Database"}, "values": {"plasma_frequency_eV": 1.37, "rms_fermi_velocity_1e5_m_per_s": 2.2, "resistivity_times_mean_free_path_1e-16_ohm_m2": 63.2, "lowest_plasma_frequency_eV": 1.1, "highest_plasma_frequency_eV": 1.58, "resistivity_times_mean_free_path_along_best_axis_1e-16_ohm_m2": 50.1, "resistivity_times_mean_free_path_along_worst_axis_1e-16_ohm_m2": 85.2, "spin_polarisation_of_current_percent": 100}, "ground_state": {"method": "r²SCAN", "program": "dft", "energy_above_hull_meV_per_atom": 0, "magnetic_order": "ferromagnetic"}, "notes_on_the_results": {"notes": ["The plasma frequency is 1.58 eV along a, 1.38 along c and 1.10 along b, with a root mean square of 1.37.", "The resistivity times λ is 50.1 × 10⁻¹⁶ Ω m² along a, 63.5 along c and 85.2 along b, with a harmonic mean of 63.2.", "The mean plasma frequency is 1.37 eV for the majority spin and 0.00 eV for the minority spin, which add in squares. In these sums the two spins have 0.35 and 0.00 states per eV and atom. With one relaxation time, the current's spin polarisation is 100%, in favour of the majority spin."]}, "run_times": {"this_property": ["r²SCAN single point with band energies, 58 runs (36 atoms, 120 k-points, spin-polarised): from 1.7 min (bands at 27 k-points) to 4.5 min (bands at 100 k-points) on 16 vCPUs, summing to 3.2 h.", "BoltzTraP2, band interpolation and Boltzmann transport, 6 runs (36 atoms): from 3 s (24 bands, 27 irreducible k-points) to 37 s (26 bands, 2,184 irreducible k-points) on 4 vCPUs, summing to 63 s.", "Together these used 51 vCPU-hours."]}}